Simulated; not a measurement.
{"formula": "RaSrSe2", "space_group": "R-3m", "property": "refractive index and optical absorption", "method": {"name": "r²SCAN+rVV10 by independent particles, moved to HSE06's gap, without excitons, local fields, phonons or spin–orbit coupling", "program": "dft", "known_error": "In our tests on 54 crystals with direct gaps over 1.2 eV, it missed the refractive index measured below the gap by 3% on average, while Abbe numbers were about a quarter too high, and absorption near the edge was often only half the measured."}, "notes": ["The onsets share the error of HSE06's gap. In our tests on 150 semiconductors to which it gave 1 to 4 eV, HSE06 missed the measured gap by 0.3 eV on average, and was up to about 1 eV too narrow in ionic ones.", "Coordinates of k are in the reciprocal axes of the conventional cell.", "The remaining notes are on the crystal's structure and ground state.", "Nearly all the compounds of Ra from which the hull is built are copies of like elements' compounds, so a missing competing phase is likelier than usual.", "The gap in r²SCAN+rVV10 is typically 20 to 30% too narrow, by our tests.", "With spin–orbit coupling a gap in r²SCAN+rVV10 is usually too narrow, so it needn't be nearer the real one than the gap without."], "caution": "Some of these results are doubtful; see the notes after them.", "structure": {"cell": {"a": 4.602, "c": 22.709}, "sites": [["Ra", "3a", 0, 0, 0], ["Sr", "3b", 0, 0, 0.5], ["Se", "6c", 0, 0, 0.243]], "relaxed_in": "r²SCAN+rVV10", "starting_structure": "a guess, made by putting other elements into another crystal's structure, with its cell estimated from like compounds, by learned potentials and a fit to DFT's volumes"}, "values": {"refractive_index_at_long_wavelengths": 2.18, "electronic_permittivity": 4.74, "refractive_index_at_589_nm": 2.29, "refractive_index_at_589_nm_by_polarisation": {"across c": 2.29, "along c": 2.3}, "birefringence_at_long_wavelengths": 0.011, "birefringence_at_589_nm": 0.018, "abbe_number": 13, "onset_of_direct_absorption_at_1_per_μm_eV": 3.31, "onset_above_band_gap_eV": 0.36, "onset_of_direct_absorption_at_10_per_μm_eV": 3.52, "direct_absorption_at_589_nm_per_μm": 0, "efficiency_of_an_ideal_solar_cell_0.5_μm_thick_by_direct_absorption_percent": 1.9}, "ground_state": {"method": "r²SCAN+rVV10", "program": "dft", "energy_above_hull_meV_per_atom": 23, "magnetic_order": "none"}, "notes_on_the_results": {"notes": ["Every transition is moved up by 0.52 eV, which makes the least direct gap 3.30 eV, as in HSE06. The band gap in HSE06 is 2.95 eV, and without phonons nothing is absorbed between the two.", "The transition across r²SCAN+rVV10's least direct gap, at the zone-boundary point k = (0, 0.5, 1), is allowed: its Kane energy 2|p|²/m is 1.57 eV, as a mean over polarisations (0.75 across c and 3.2 along c). Another strong transition lies only 0.06 eV higher, and isn't counted.", "The polarisations' onsets lie close together: their spread, from where one reaches 1 per μm to where all do, is 0.03 eV.", "Up to 10 eV, the mean ε₂, smoothed by 0.1 eV, has peaks of 7.3 at 6.7 eV and 7.3 at 7.7 eV.", "Sunlight (AM1.5G) offers 2.2 mA/cm² above the band gap of 2.95 eV, of which a film 500 nm thick on a mirror, with no reflection at its front, absorbs 0.8 by direct transitions. With only the radiative loss of a perfect absorber with that gap, a film's efficiency would be 1.9%. With so indirect a gap a real film also absorbs with a phonon's help, as silicon does, and could be far more efficient.", "Spin–orbit coupling, which is left out, narrows the least direct gap by 0.18 eV, and may move the onsets by as much."]}, "run_times": {"this_property": ["HSE06 single point (4 atoms, 64 k-points): 11 s on 16 vCPUs (Intel Xeon).", "r²SCAN+rVV10 single point with independent-particle optics, 2 runs (4 atoms, 108 k-points): 21 s (1 k-point for the optics, 21 empty bands) and 3.5 min (35 empty bands, k·p interpolation between the k-points) on 4 vCPUs (Intel Xeon).", "Together these used 18 vCPU-minutes."]}}